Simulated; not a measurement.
{"formula": "Na2PbI4", "space_group": "Cmmm", "property": "point defect", "of": {"defect": "Na vacancy"}, "method": {"name": "r²SCAN+rVV10 supercell at one k-point, searched from several starting structures in PBEsol, corrected for its size, and set against HSE06's band edges", "program": "VASP 6.6.1, with our DFT code for the band edges and the permittivity, and pydefect 0.10.1 for the correction"}, "notes": ["Charges from +1 to −1 were calculated, in a supercell of 56 atoms whose images lie 12.8 Å apart. There, at one mean-value k-point, away from Γ, VASP relaxed seven defect structures with PBEsol, and then, with r²SCAN+rVV10, the best at each charge that the defect held. A relaxation stops, often at its first step in the second functional, once it is predicted to gain under 4 meV more in the first or 8 meV in the second, and that gain is counted. One that runs out of steps may have up to 50 meV left. The size correction (after Kumagai and Oba) uses a static permittivity of 6.7 to 13.7 by axis.", "In such a compound of Pb, HSE06's gap may be too wide as well as too narrow, and the levels' depths err with it. The edges' error also passes into the formation energies of charged states, and of those with a shallow or localised carrier.", "The remaining notes are on the crystal's structure and ground state.", "Without spin–orbit coupling, the gap in r²SCAN+rVV10 of a halide of Tl or Pb is typically about 10% too narrow.", "With spin–orbit coupling a gap in r²SCAN+rVV10 is usually too narrow, so it needn't be nearer the real one than the gap without."], "caution": "Some of these results are doubtful; see the notes after them.", "values": {"host_band_gap_eV": 3.57, "stable_charges": [0, -1], "further_charges_may_be_stable": true, "transition_levels": [{"charges": "0/-1", "above_valence_band_eV": null, "below_conduction_band_eV": null}], "formation_energy_with_fermi_level_at_valence_band_top_eV": {"0": null, "-1": 2.17}, "formation_energy_with_fermi_level_in_mid_gap_eV": 0.39, "growth_for_these_energies": {"favours_the_defect": "most", "chemical_potentials_from_elements_at_0_K_eV": {"Na": -1.88}, "in_equilibrium_with": ["I₂ gas at 1000 K and 1 bar", "solid NaI from the Materials Project"]}, "opposite_growth": {"chemical_potentials_from_elements_at_0_K_eV": {"Na": -1.85}, "in_equilibrium_with": ["elemental Pb", "solid NaI from the Materials Project", "solid PbI₂ from the Materials Project"], "adds_to_formation_energy_eV": 0.04}}, "structure": {"cell": {"a": 8.981, "b": 12.824, "c": 4.543}, "sites": [["Na", "4e", 0.25, 0.25, 0], ["Pb", "2c", 0.5, 0, 0.5], ["I", "4g", 0.2434, 0, 0], ["I", "4j", 0, 0.2481, 0.5]], "relaxed_in": "r²SCAN+rVV10", "starting_structure": "a calculated one from the Alexandria database"}, "ground_state": {"method": "r²SCAN+rVV10", "program": "our DFT code", "energy_above_hull_meV_per_atom": 2, "magnetic_order": "none"}, "notes_on_the_results": {"notes": ["Aligned by the mean electrostatic potential, HSE06's valence-band top lies 0.26 eV below r²SCAN+rVV10's, and its conduction-band bottom 0.12 eV above r²SCAN+rVV10's, whose gap is 3.18 eV with the supercell's settings. These values leave out spin–orbit coupling, which narrows the ground state's gap by 0.64 eV. Unless it is said below, a deep level stays put while those edges move, so its depth changes by that edge's shift.", "The level (0/−1) isn't settled: at a charge of 0, the search for a trapped hole found only one that has at most a quarter of its orbital on any one atom, and whose depth this method can't give. Such a carrier can still be a small polaron that one atom shares with its neighbours. By r²SCAN or r²SCAN+rVV10, with the self-interaction taken out, most that we examined had over two thirds of their orbital on seven atoms. It isn't known whether the defect can turn positive.", "At a charge of −1, its 6 nearest I (at first 3.20 Å away) move about 0.05 Å outwards.", "These energies put the crystal 2 meV per atom above its competing phases of other formulas, which is within the functional's error, so it is taken as level with them, which narrows the chemical potentials' range or fixes them.", "These further numbers aren't settled. A state at a charge of 0 isn't counted, since a carrier might trap itself more deeply. If it is counted, then by r²SCAN+rVV10's own states, at +1, 0 and −1, (0/−1) lies 0.11 eV above the valence-band top. A carrier in a wide orbital is counted from its band edge there, and moves with it from r²SCAN to HSE06. The energy of a hole in a wide orbital depends on the cell. At its one k-point, the perfect crystal's highest filled level lies 0.06 eV below the valence-band top. At a charge of 0 the search for a trapped hole found one that is bound by 0.58 eV, but only 21% of it lies on its leading atom. The distortion that traps the hole costs 0.38 eV, so that its light would peak at 2.60 eV.", "With the Fermi level at the conduction-band bottom, Pb on Na's site and a distant vacancy of Pb together cost 0.8 eV less, so there this vacancy may turn into such a pair.", "These numbers aren't settled, and are only for information. With the Fermi level at the valence-band top, the formation energy came out at 2.03 eV or less at a charge of 0. A bound isn't a run's energy, but that of the next charge with a weakly bound carrier added.", "With the Fermi level at the valence-band top, the formation energy is 2.21 eV at a charge of +1. By these runs that charge is never stable, and in a larger cell the defect may not keep it.", "I₂ is taken as no richer than at 1000 K and 1 bar, and all else is at 0 K. With the Fermi level less than 1.39 eV below the conduction-band bottom its energy is below zero, so it would form until it had pushed the Fermi level back."], "on_the_method": {"known_error": "This sort of defect wasn't checked systematically, but donors' levels deeper than 0.1 eV were 0.4 eV from measured ones on average, and anion vacancies' 0.6 eV; formation energies were 0.5 eV off for Schottky and Frenkel pairs, nearly all in halides, and a like calculation of neutral oxygen vacancies was 0.8 eV off."}}, "run_times": {"this_property": ["Our DFT code, r²SCAN single point, 2 runs (7 atoms): 7 s (32 k-points) and 9 s (144 k-points) on 4 vCPUs (Intel Xeon).", "Our DFT code, r²SCAN single point with band energies, 3 runs (7 atoms): from 6 s (105 k-points, bands at 4 k-points) to 9 s (32 k-points, bands at 64 k-points) on 4 vCPUs, summing to 22 s.", "Our DFT code, HSE06 single point with band energies (7 atoms, 36 k-points, bands at 5 k-points): 66 s on 16 vCPUs (Intel Xeon).", "Our DFT code, r²SCAN DFPT Γ-point phonons, permittivity and Born charges with their ground state (7 atoms, 32 k-points, 150-point k-mesh for the density and further k-points of its own for the field's response): 26 s on 16 vCPUs (Intel Xeon).", "pydefect, finite-size charge corrections, 13 runs: 2 to 3 s each on 4 vCPUs (AMD EPYC), summing to 32 s.", "Its runs, timed or not, include those on the perfect crystal, and any on an element, but not those behind its hull of competing phases."]}}